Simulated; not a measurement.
{"formula": "CH10BN3", "space_group": "I4_1/amd", "property": "effective masses", "method": {"name": "r²SCAN+rVV10 without spin–orbit coupling or phonons, as the bare bands' conductivity masses, averaged over each edge's carriers at 300 K", "program": "The DFT code and BoltzTraP2 26.3.1"}, "notes": ["A carrier's mass is the harmonic mean over directions.", "The distance to the next band is the least at one k-point, among the states within 0.1 eV of the edge.", "Values are capped at 50 mₑ. A heavier mass is only rough, and the interpolation's noise can make it far too light.", "Coordinates of k are in the reciprocal axes of the conventional cell.", "The remaining notes are on the crystal's structure and ground state.", "In a crystal of molecules, the gap in r²SCAN+rVV10 was typically 35 to 45% narrower than by G₀W₀ in our tests."], "caution": "Some of these results are doubtful; see the notes after them.", "structure": {"origin_choice": 2, "cell": {"a": 6.504, "c": 23.873}, "sites": [["C", "8e", 0, 0.25, 0.0038], ["H", "16h", 0, 0.0603, 0.2597], ["H", "16h", 0, 0.0726, 0.6762], ["H", "16h", 0, 0.0986, 0.1363], ["H", "16h", 0, 0.1143, 0.8229], ["H", "16h", 0, 0.0946, 0.5542], ["B", "8e", 0, 0.25, 0.1669], ["N", "8e", 0, 0.25, 0.8018], ["N", "16h", 0, 0.0726, 0.7185]], "relaxed_in": "r²SCAN+rVV10", "starting_structure": "a measured one from the Crystallography Open Database"}, "values": {"electron_mass_mₑ": 4.0, "electron_masses_by_direction_mₑ": {"in the ab plane": 2.6, "along c": "over 50"}, "electron_density_of_states_mass_mₑ": 6.9, "effective_density_of_conduction_states_at_300_K_per_cm3": 4.5e+20, "conduction_bottom_at": "zone-boundary point k = (0.5, 0, 0.5)", "distance_to_the_next_conduction_band_eV": 0.07, "hole_mass_mₑ": 4.4, "hole_masses_by_direction_mₑ": {"in the ab plane": 3.0, "along c": "over 50"}, "hole_density_of_states_mass_mₑ": 11, "effective_density_of_valence_states_at_300_K_per_cm3": 9.4e+20, "valence_top_at": "zone-boundary point k = (0, 0, 1)", "distance_to_the_next_valence_band_eV": 0.0}, "ground_state": {"method": "r²SCAN+rVV10", "program": "dft", "energy_above_hull_meV_per_atom": 251, "magnetic_order": "none"}, "notes_on_the_results": {"notes": ["Electrons, whose edge lies at the zone-boundary point k = (0.5, 0, 0.5): 2.64 mₑ in the ab plane and over 740 along c, with a harmonic mean of 3.95. Their density-of-states mass, with all bands and valleys, is 6.89 mₑ. At the edge's own wavevector, the next band lies 0.50 eV higher. Among the states within 0.1 eV of the edge, that vertical distance falls to about 0.07 eV.", "Holes, whose edge lies at the zone-boundary point k = (0, 0, 1): 2.97 mₑ in the ab plane and 1100 along c, with a harmonic mean of 4.45. Their density-of-states mass, with all bands and valleys, is 11.2 mₑ. Two bands meet at the edge, to within 5 meV.", "HSE06 puts the valence top at Γ, so the holes' masses may differ from these.", "The remaining notes are on the crystal's structure and ground state.", "Its volume ends 8% smaller than in the measured structure from which it began. The calculation leaves out thermal and zero-point expansion."], "on_the_method": {"known_error": "We have no test on crystals of molecules or on bands as narrow as its electrons' and holes', whose masses depend strongly on the functional, and whose real carriers often hop as small polarons."}}, "run_times": {"this_property": ["r²SCAN+rVV10 single point with band energies, 6 runs (60 atoms, 25 k-points): from 6 s (bands at 2 k-points) to 31 s (bands at 320 k-points) on 16 vCPUs (AMD EPYC), summing to 1.9 min.", "BoltzTraP2, band interpolation and Boltzmann transport (60 atoms, 11 bands, 332 irreducible k-points): 8 s on 4 vCPUs (AMD EPYC).", "Together these used 31 vCPU-minutes."]}}